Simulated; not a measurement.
{"series": "Capture at the levels of Si_Hf in monoclinic HfO₂", "what_changes": "the charge", "about": "These values are gathered from the members' own records, and the series may have further members that aren't given here. A pair of members is compared in the methods that have both. The methods disagree on it if two put it in opposite orders, each by more than any stated margin, and it's otherwise too close to tell if one is within that margin. Signs are counted likewise. A percentage is null where the mean size is within the margin. Agreement between methods doesn't show that they're right.", "quantities": [{"quantity": "the level above the valence band, in eV", "methods_and_checks": ["DFT, in supercells of 120 to 224 sites, with the screened hybrid HSE06, r²SCAN with 1/ε∞ of exact exchange (DD-r²SCAN), the middle-range hybrid HISS and plain r²SCAN. Each has its own band edges and its own curves, along the line between the two charges' minima. A small v is a vacancy. HSE06's levels passed their lab check, missing 55 measured ones, mostly in Si, Ge and GaN, by 0.13 eV on average (10% of the gap), while HISS's and r²SCAN's failed it. HSE06's differences within a host missed by 0.14 eV, nearly their own mean size, its only three in oxides were about 0.4 eV too shallow, and no gate oxide or silicon nitride was checked."], "members": [{"member": "(+1/0)", "HSE06": 0.7, "DD-r²SCAN": 1.14, "HISS": 1.11, "r²SCAN": 0.08}, {"member": "(0/-1)", "note": "Its own record has further notes.", "HSE06": 4.7, "DD-r²SCAN": 5.02, "HISS": 5.26, "r²SCAN": 3.85}, {"member": "(-1/-2)", "HSE06": 5.0, "DD-r²SCAN": 5.67, "HISS": 5.81, "r²SCAN": 4.33}], "agreement": {"margin": 0.03, "all methods": {"on_each_member's_sign": {"agree": 3, "disagree": 0}, "on_each_pair's_order": {"agree": 3, "disagree": 0}}, "DD-r²SCAN against HSE06": {"on_each_member's_sign": {"agree": 3, "disagree": 0}, "on_each_pair's_order": {"agree": 3, "disagree": 0}, "mean_difference": 0.477, "mean_absolute_difference_as_percent_of_the_mean_size": 13.7, "mean_absolute_difference_in_changes_between_members_as_percent_of_their_mean_size": 8.1}, "HISS against HSE06": {"on_each_member's_sign": {"agree": 3, "disagree": 0}, "on_each_pair's_order": {"agree": 3, "disagree": 0}, "mean_difference": 0.593, "mean_absolute_difference_as_percent_of_the_mean_size": 17.1, "mean_absolute_difference_in_changes_between_members_as_percent_of_their_mean_size": 9.3}, "r²SCAN against HSE06": {"on_each_member's_sign": {"agree": 3, "disagree": 0}, "on_each_pair's_order": {"agree": 3, "disagree": 0}, "mean_difference": -0.713, "mean_absolute_difference_as_percent_of_the_mean_size": 20.6, "mean_absolute_difference_in_changes_between_members_as_percent_of_their_mean_size": 5.3}}}, {"quantity": "the mean of the two charges' relaxation energies, in eV", "methods_and_checks": ["DFT, in supercells of 120 to 224 sites, with the screened hybrid HSE06, r²SCAN with 1/ε∞ of exact exchange (DD-r²SCAN), the middle-range hybrid HISS and plain r²SCAN. Each has its own band edges and its own curves, along the line between the two charges' minima. A small v is a vacancy. These missed their lab check: 20 in HSE06, mostly in GaN, were too large by 0.17 eV on average (53% of their mean), as an offset and not a factor, though changes within a host were good to 28%."], "members": [{"member": "(+1/0)", "note": "HSE06's, DD-r²SCAN's and r²SCAN's rest on an extended curve.", "HSE06": 1.41, "DD-r²SCAN": 1.45, "HISS": 1.5}, {"member": "(0/-1)", "note": "Its own record has further notes. HSE06's, DD-r²SCAN's, HISS's and r²SCAN's rest on an extended curve.", "DD-r²SCAN": 2.53, "HISS": 2.68}, {"member": "(-1/-2)", "HSE06": 1.15, "DD-r²SCAN": 1.2, "HISS": 1.28, "r²SCAN": 0.99}]}, {"quantity": "the classical barrier to capturing an electron, in eV, where the level is in the gap and the curves give one under 2.5", "methods_and_checks": ["DFT, in supercells of 120 to 224 sites, with the screened hybrid HSE06, r²SCAN with 1/ε∞ of exact exchange (DD-r²SCAN), the middle-range hybrid HISS and plain r²SCAN. Each has its own band edges and its own curves, along the line between the two charges' minima. A small v is a vacancy. These missed their lab check: half of 16 in HSE06 were 0.12 to 2.3 eV where the measured activation energy is under 0.09, so a high one doesn't show that the real capture is slow."], "members": [{"member": "(+1/0)"}, {"member": "(0/-1)", "note": "Its own record has further notes. HSE06's, DD-r²SCAN's, HISS's and r²SCAN's rest on an extended curve."}, {"member": "(-1/-2)", "HSE06": 0.03, "DD-r²SCAN": 0.01, "HISS": 0.05}]}, {"quantity": "the classical barrier to capturing a hole, in eV, where the level is in the gap and the curves give one under 2.5", "methods_and_checks": ["DFT, in supercells of 120 to 224 sites, with the screened hybrid HSE06, r²SCAN with 1/ε∞ of exact exchange (DD-r²SCAN), the middle-range hybrid HISS and plain r²SCAN. Each has its own band edges and its own curves, along the line between the two charges' minima. A small v is a vacancy. These missed their lab check: half of 16 in HSE06 were 0.12 to 2.3 eV where the measured activation energy is under 0.09, so a high one doesn't show that the real capture is slow."], "members": [{"member": "(+1/0)", "note": "HSE06's, DD-r²SCAN's and r²SCAN's rest on an extended curve.", "HSE06": 0.06, "DD-r²SCAN": 0.0, "HISS": 0.01}, {"member": "(0/-1)", "note": "Its own record has further notes. HSE06's is not found, as the level stops moving."}, {"member": "(-1/-2)", "note": "HSE06's is over 2.5. r²SCAN's rests on an extended curve."}]}]}